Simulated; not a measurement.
{"formula": "Ca6Ga2NF", "space_group": "Fm-3m", "property": "magnetic ground state among collinear orders", "method": {"name": "r²SCAN", "program": "dft", "known_error": "On metals with no moment on V to Ni or in an f shell in our tests, it told rightly whether a magnet has a net moment or is an antiferromagnet in 4 of 7, gave moments to 7 of 18 that have no magnetic order, and made weak magnets' moments several times too large. Its competing phases and elements may have used any of our builds. Put on one zero, their energies agreed within 0.13 meV per atom in nine of ten, but about one magnetic run in fifty ended in another state."}, "notes": ["The moments are spins alone, and a site's is that within a sphere whose radius is about 0.4 of its atom's shortest bond.", "The polarisation is averaged over about 0.1 eV.", "r²SCAN can give a metal moments that are too large, or that the real one lacks, and can choose the wrong order."], "caution": "Some of these results are doubtful; see the notes after them.", "values": {"magnetic_order": "ferromagnetic", "kind_of_order_is_decided_in_this_method": false, "net_moment_μB_per_formula_unit": 0.62, "magnetisation_T": 0.032, "site_moments_μB": {"Ga": 0.13}, "spin_polarisation_at_fermi_level_percent": 12, "list_of_orders": [{"order": "parallel spins", "energy_meV_per_magnetic_atom": 0}, {"order": "no moments", "energy_meV_per_magnetic_atom": 33}]}, "structure": {"cell": {"a": 9.7}, "sites": [["Ca", "24e", 0.2415, 0, 0], ["Ga", "8c", 0.25, 0.25, 0.25], ["N", "4a", 0, 0, 0], ["F", "4b", 0.5, 0.5, 0.5]], "relaxed_in": "r²SCAN", "starting_structure": "a calculated one from the Alexandria database"}, "ground_state": {"method": "r²SCAN", "program": "dft", "energy_above_hull_meV_per_atom": 10}, "notes_on_the_results": {"notes": ["By their coarse meshes of k-points, the list's energies can be several meV off.", "The magnetic order is undecided, since a rougher run with opposed spins, which are slight within the atomic spheres, ended near or below parallel spins and wasn't followed up. The values are for the lowest of the other states.", "No state is clearly lower than this one, of those found from seven collinear starts. The list's distances and energies, per Ga, are from rougher runs with fewer k-points, on the structure relaxed from parallel spins. With the two compared states relaxed and with the full k-points, the best other state lies 6.1 meV per Ga higher. One rougher run, whose opposed spins are slight within the atomic spheres, ended 3.6 meV per Ga below parallel spins, and isn't counted among the other states. So parallel spins may lead by less or not at all."]}}